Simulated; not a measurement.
{"formula": "MgB2", "space_group": "P6/mmm", "property": "relaxed structure and ground state", "method": {"name": "r²SCAN", "program": "dft", "in_general": "The crystal is relaxed with density functional theory in a plane-wave PAW code, using r²SCAN, a meta-GGA functional, with spin. DFT starts from a learned potential's guess (PET-MAD or PET-OMat) where that lies near the starting structure, and from the starting structure too where the guess goes far. A few collinear magnetic orders are tried wherever a moment survives, and the relaxation keeps the starting symmetry unless such an order lowers it. All this is at 0 K, for perfectly ordered crystals, without zero-point energy, spin–orbit coupling, a Hubbard U or long-range dispersion forces."}, "values": {"volume_Å3_per_atom": 9.55, "density_g_per_cm3": 2.66, "formation_energy_eV_per_atom": -0.182, "cohesive_energy_eV_per_atom": 4.88, "band_gap_eV": 0.0, "magnetic_order": "none"}, "structure": {"cell": {"a": 3.068, "c": 3.514}, "sites": [["Mg", "1a", 0, 0, 0], ["B", "2d", "1/3", "2/3", 0.5]], "relaxed_in": "r²SCAN", "starting_structure": "a measured one from the Crystallography Open Database", "before_relaxation": {"space_group": "P6/mmm", "cell": {"a": 3.085, "c": 3.523}, "sites": [["Mg", "1a", 0, 0, 0], ["B", "2d", "1/3", "2/3", 0.5]]}}, "measured": ["Measured at an unlisted temperature: a = 3.085 Å and c = 3.523 Å (J. Appl. Chem. USSR, engl. trans. 44, 970, 1971; COD 1000026). The relaxed volume is 1.4% smaller."], "notes_on_the_results": {"notes": ["Relaxed MgB₂: space group P6/mmm, 3 atoms in the primitive cell, 9.55 Å³ per atom, 2.66 g/cm³", "Neighbours: Mg has 12 B at 2.49 Å and 6 Mg at 3.07 Å. B has 3 B at 1.77 Å and 6 Mg at 2.49 Å.", "Formation energy: −0.182 eV per atom, from hcp Mg (space group P6_3/mmc) and α-rhombohedral B (space group R-3m).", "Cohesive energy: 4.88 eV per atom, from free atoms. The elements' own are Mg 1.71, B 6.19.", "Magnetism: no moments survive from a start with parallel spins.", "Band gap (r²SCAN): none, so it is a metal. The density of states at the Fermi level, averaged over about 0.1 eV, is 0.22 per eV per atom."]}, "run_times": {"this_calculation": ["r²SCAN single point, 3 runs (3 atoms): from 1 s (1,440 k-points, light settings) to 2 s (1,440 k-points, spin-polarised, light settings) on 4 vCPUs (Intel Xeon), summing to 5 s.", "r²SCAN relaxation (3 atoms, 1,584 k-points, 5 steps): 4 s on 4 vCPUs (Intel Xeon).", "r²SCAN relaxation (3 atoms, 9,196 k-points, 5 steps): 31 s on 16 vCPUs (Intel Xeon).", "r²SCAN single point with band energies (3 atoms, 1,859 k-points, bands at 500 k-points): 2 s on 4 vCPUs (Intel Xeon).", "Together these used 9.0 vCPU-minutes."]}}